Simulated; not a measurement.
{"formula": "NbMo2Ge6", "space_group": "C222", "property": "orbital make-up of the electronic states", "method": {"name": "r²SCAN, with Löwdin's projections of the states", "program": "our DFT code", "known_error": "In our tests on 61 crystals, our DFT code and VASP agreed within 0.05 eV on a centre and 1 point on a share nine times in ten, but another choice of orbitals often changes a share by 10 to 60% of itself, and typically moves a centre by 0.1 eV, or by 0.3 for an early metal's d and 0.7 for a metal's p."}, "notes": ["Our DFT code projects the states on free atoms' orbitals, made orthogonal by Löwdin's method, and our own script averages over energy, so counts and shares are approximate.", "A shell's centre is the mean energy of the middle 80% of its filled states, over all its element's atoms, and its marks are the means around their 10% and 90% points. Its count includes its share of the bonds, so a formally empty shell has one too.", "Energies are from the Fermi level, and states are counted down to −17 eV. A shell may have gaps between its marks, so its centre is a mean and needn't be a level. Weight in a distant band can pull a mark far out, and the centre too.", "Densities of states are of both spins, and are converged to about 5%, except beside narrow peaks and in dips. Those at the Fermi level are averaged over about 0.1 eV, so beside a steep edge they take in its tail.", "The rest of the states lies in shells that aren't named, such as most elements' outer s, or in no orbital, as between the atoms. Most metals' empty p shells aren't projected on, so their neighbours' counts and shares take in part of that weight."], "values": {"filled_shells": {"Nb 4d": {"electrons_per_atom": 4.6, "centre_eV": -2.84, "lower_mark_eV": -7.7, "upper_mark_eV": -0.6}, "Mo 4d": {"electrons_per_atom": 5.5, "centre_eV": -2.78, "lower_mark_eV": -6.9, "upper_mark_eV": -0.6}, "Ge 4s": {"electrons_per_atom": 1.3, "centre_eV": -9.22, "lower_mark_eV": -12.6, "upper_mark_eV": -3.8}, "Ge 4p": {"electrons_per_atom": 2.6, "centre_eV": -4.56, "lower_mark_eV": -10.1, "upper_mark_eV": -1.9}}, "states_at_the_fermi_level_per_eV_per_atom": 0.39, "mean_states_per_eV_per_atom_in_ranges_from_the_fermi_level": {"−1.5 to 0 eV": 0.33, "−0.3 to 0 eV": 0.32, "0 to 0.3 eV": 0.34, "0 to 1.5 eV": 0.45}, "shares_at_the_fermi_level_percent": {"Mo 4d": 58, "Nb 4d": 23, "Ge 4p": 11, "Ge 4s": 5, "the rest": 3}, "states_at_the_fermi_level_per_eV_per_atom_of_its_element": {"Nb 4d": 0.81, "Mo 4d": 1.02, "Ge 4s": 0.029, "Ge 4p": 0.067}}, "structure": {"cell": {"a": 4.896, "b": 8.422, "c": 6.728}, "sites": [["Nb", "2a", 0, 0, 0], ["Mo", "4k", 0.25, 0.25, 0.6655], ["Ge", "4g", 0, 0.3343, 0], ["Ge", "8l", 0.2473, 0.4166, 0.3352]], "relaxed_in": "r²SCAN", "starting_structure": "a calculated one from the Alexandria database"}, "ground_state": {"method": "r²SCAN", "program": "our DFT code", "energy_above_hull_meV_per_atom": 70, "magnetic_order": "none"}, "notes_on_the_results": {"notes": ["Within 1.5 eV of the Fermi level the density of states, per eV and atom and averaged over about 0.1 eV, is highest (0.76) at +1.15 eV. Within 1.5 eV of the Fermi level it is lowest (0.16) at +0.35 eV."]}, "run_times": {"this_property": ["Our DFT code, r²SCAN single point with density of states (9 atoms, 486 k-points, 2,560-point k-mesh for the density of states): 52 s on 16 vCPUs (AMD EPYC)."]}}